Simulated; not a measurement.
{"series": "V at charge +3 in amorphous films", "what_changes": "the film", "about": "These values are gathered from the members' own records, and the series may have further members that aren't given here. A pair of members is compared in the methods that have both. The methods disagree on it if two put it in opposite orders, each by more than any stated margin, and it's otherwise too close to tell if one is within that margin. Signs are counted likewise. A percentage is null where the mean size is within the margin. Agreement between methods doesn't show that they're right.", "quantities": [{"quantity": "the barrier to moving 10 Å from the lowest site, in eV", "methods_and_checks": ["Plane-wave PAW DFT, at Γ, as means over one to four periodic amorphous cells. The cells were quenched by a learned potential, or built by bond switching with an assumed chemistry and annealed by one, and then relaxed by DFT. r²SCAN found the structures. The other methods are single points at its lowest sites and its one or two highest tops, and may themselves prefer others. DD-PBE0 is PBE0 with 1/ε∞ of exact exchange. The guest is one added atom, and a charge is the whole cell's. The barriers missed their check, as singly charged ions' barriers in SiO₂ and As₂Se₃ were about a quarter too low, and most other films and charges are unchecked. Cells scatter by about 20%, and barriers over 2.8 eV are usually too high, as lower chains are missed."], "members": [{"member": "amorphous HfO₂", "note": "r²SCAN's cells give 3.97, 4.17, 2.91 and 2.90. Some have doubts on their state or path.", "r²SCAN": 3.49, "r²SCAN+rVV10": 3.52, "PBEsol": 3.18, "HSE06": 3.59, "DD-PBE0": 3.59}, {"member": "amorphous LaAlO₃", "note": "r²SCAN's cells give 2.62 and 3.70. Some have doubts on their state or path.", "r²SCAN": 3.16, "r²SCAN+rVV10": 3.18, "PBEsol": 2.67, "HSE06": 3.13, "DD-PBE0": 3.21}, {"member": "amorphous SrTiO₃", "note": "r²SCAN's cells give 3.44 and 2.50. Some have doubts on their state or path.", "r²SCAN": 2.97, "r²SCAN+rVV10": 2.98, "PBEsol": 2.76, "HSE06": 2.89, "DD-PBE0": 2.9}, {"member": "amorphous Y₂O₃", "note": "r²SCAN's cells give 4.29. Some have doubts on their state or path. Cell 1 partly crystallised and is left out, though other metals' means in this film may include it.", "r²SCAN": 4.29, "r²SCAN+rVV10": 4.29, "PBEsol": 4.09, "HSE06": 4.43, "DD-PBE0": 4.47}, {"member": "amorphous Zn₂SiO₄", "note": "r²SCAN's cells give 3.74 and 3.75. Some have doubts on their state or path.", "r²SCAN": 3.75, "r²SCAN+rVV10": 3.76, "PBEsol": 3.54, "HSE06": 3.89, "DD-PBE0": 3.97}, {"member": "amorphous ZrO₂", "note": "r²SCAN's cells give 2.92, 4.05 and 3.65. Some have doubts on their state or path.", "r²SCAN": 3.54, "r²SCAN+rVV10": 3.55, "PBEsol": 3.12, "HSE06": 3.53, "DD-PBE0": 3.52}, {"member": "amorphous Zr₂Al₂O₇", "note": "r²SCAN's cells give 3.70 and 4.93. Some have doubts on their state or path.", "r²SCAN": 4.31, "r²SCAN+rVV10": 4.31, "PBEsol": 3.87, "HSE06": 4.37, "DD-PBE0": 4.4}], "agreement": {"margin": 0.15, "all methods": {"on_each_member's_sign": {"agree": 7, "disagree": 0}, "on_each_pair's_order": {"agree": 18, "disagree": 0, "too_close_to_tell": 3}}, "r²SCAN+rVV10 against r²SCAN": {"on_each_member's_sign": {"agree": 7, "disagree": 0}, "on_each_pair's_order": {"agree": 19, "disagree": 0, "too_close_to_tell": 2}, "mean_difference": 0.0114, "mean_absolute_difference_as_percent_of_the_mean_size": 0.3, "mean_absolute_difference_in_changes_between_members_as_percent_of_their_mean_size": 2.0}, "PBEsol against r²SCAN": {"on_each_member's_sign": {"agree": 7, "disagree": 0}, "on_each_pair's_order": {"agree": 18, "disagree": 0, "too_close_to_tell": 3}, "mean_difference": -0.326, "mean_absolute_difference_as_percent_of_the_mean_size": 8.9, "mean_absolute_difference_in_changes_between_members_as_percent_of_their_mean_size": 23.5}, "HSE06 against r²SCAN": {"on_each_member's_sign": {"agree": 7, "disagree": 0}, "on_each_pair's_order": {"agree": 19, "disagree": 0, "too_close_to_tell": 2}, "mean_difference": 0.0457, "mean_absolute_difference_as_percent_of_the_mean_size": 2.2, "mean_absolute_difference_in_changes_between_members_as_percent_of_their_mean_size": 17.0}, "DD-PBE0 against r²SCAN": {"on_each_member's_sign": {"agree": 7, "disagree": 0}, "on_each_pair's_order": {"agree": 19, "disagree": 0, "too_close_to_tell": 2}, "mean_difference": 0.0786, "mean_absolute_difference_as_percent_of_the_mean_size": 2.9, "mean_absolute_difference_in_changes_between_members_as_percent_of_their_mean_size": 20.2}}}]}